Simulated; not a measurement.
{"material": "In(101) on Si-ended RuSi(111) (caesium chloride structure)", "family": "metal films on silicides and a germanide", "design": {"metal": "In(101)", "substrate": "RuSi(111):Si"}, "interface": "In(101) on Si-ended RuSi(111) (caesium chloride structure)", "metal_structure": "body-centred tetragonal", "model": "A clean film on a clean face, at 0 K. It is strained to a common cell with at least six of its atoms to a layer, and never to a smaller one or a multiple of that, even where the two lattices match, so it usually meets the face at many different sites. The work of adhesion is the work to part them, or twice the metal's surface energy if that is less. The contact angle follows from it by the Young–Dupré equation.", "method": "r²SCAN+rVV10 with PAW at 450 eV, in the DFT code. The learned potential PET-MAD searched for the face's reconstruction and the film's placing, and DFT relaxed the lowest that it found, with the ceramic's lower half held and the film's outer layers rigid. There is no dipole correction. Each material's crystal and surface energy, and an insulator's band edges, were calculated once beforehand, and aren't among this design's timed runs.", "check_against_measurements": {"summary": "No measurement of wetting was found for these crystals, so the values are unchecked. On insulating oxides and halides, the same method's changes were 0.73 J/m² off, against 0.84 for predicting none.", "properties": {}}, "known_limit": "The work to part is the strained film's, while the metal's surface energy is the unstrained one. The contact angle, the cap on the work of adhesion and any interface energy therefore mix the two, and may be biased where the strain changes the film's area by over 5%, as it does in this cell. The size of that bias wasn't calculated.", "warnings": ["This face's ending names its highest atoms, or an ionic crystal's highest cation, which needn't make up its whole outer plane."], "caution": "Some of these results are doubtful; see the notes after them.", "work_of_adhesion_J_per_m2": 1.03, "work_to_part_J_per_m2": 1.51, "work_to_part_before_sides_relax_J_per_m2": 1.7, "work_to_part_by_PET_MAD_J_per_m2": 1.17, "given_back_as_sides_relax_J_per_m2": {"film": 0.15, "ceramic": 0.04}, "contact_angle_degrees": 0, "metal_surface_energy_J_per_m2": 0.52, "ceramic_surface_energy_mean_of_both_faces_J_per_m2": 2.55, "first_layer_above_highest_ceramic_atom_angstrom": 2.25, "first_layer_to_nearest_ceramic_atom": {"In–Ru": {"least_angstrom": 2.81, "mean_angstrom": 3.37, "film_atoms": 13, "film_atoms_near_the_least": 8, "near_means_within_angstrom": 0.35}, "In–Si": {"least_angstrom": 2.77, "mean_angstrom": 2.94, "film_atoms": 13, "film_atoms_near_the_least": 11, "near_means_within_angstrom": 0.35}}, "in_the_top_angstrom_of_a_cell_of_the_bare_face": "1 Si and 1 Ru", "area_angstrom2": 117.2, "film_principal_strains": [0.0054, -0.0561], "angle_as_laid_between_film_shortest_in_plane_bond_and_face_shortest_repeat_degrees": 21.1, "k_mesh": [3, 2, 1], "crystals": ["RuSi is indexed in Pm-3m, with a = 2.908 Å, as DFT relaxed it. It started from the Materials Project's entry mp-381, which PET-MAD relaxed first."], "structure_relaxed_by_PET_MAD": {"cell_angstrom": [[-4.113, 7.123, 0.0], [-10.282, -10.685, 0.0], [0.0, 0.0, 29.264]], "elements": ["Ru", "Ru", "Ru", "Ru", "Ru", "Ru", "Ru", "Ru", "Si", "Si", "Si", "Si", "Si", "Si", "Si", "Si", "Ru", "Ru", "Ru", "Ru", "Ru", "Ru", "Ru", "Ru", "Si", "Si", "Si", "Si", "Si", "Si", "Si", "Si", "Ru", "Ru", "Ru", "Ru", "Ru", "Ru", "Ru", "Ru", "Si", "Si", "Si", "Si", "Si", "Si", "Si", "Si", "Ru", "Ru", "Ru", "Ru", "Ru", "Ru", "Ru", "Ru", "Si", "Si", "Si", "Si", "Si", "Si", "Si", "Si", "Ru", "Ru", "Ru", "Ru", "Ru", "Ru", "Ru", "Ru", "Si", "Si", "Si", "Si", "Si", "Si", "Si", "Si", "In", "In", "In", "In", "In", "In", "In", "In", "In", "In", "In", "In", "In", "In", "In", "In", "In", "In", "In", "In", "In", "In", "In", "In", "In", "In", "In", "In", "In", "In", "In", "In", "In", "In", "In", "In", "In", "In", "In", "In", "In", "In", "In", "In", "In", "In", "In", "In", "In", "In", "In", "In"], "positions_angstrom": [[-6.169, -1.187, 5.5], [-4.113, 2.374, 5.5], [-12.338, -4.749, 5.5], [-8.226, 2.374, 5.5], [-2.056, -1.187, 5.5], [-10.282, -8.311, 5.5], [-8.226, -4.749, 5.5], [-10.282, -1.187, 5.5], [-10.282, -3.562, 6.13], [-8.226, -0.0, 6.13], [-6.169, 3.562, 6.13], [-8.226, -7.124, 6.13], [-6.169, -3.562, 6.13], [-4.113, -0.0, 6.13], [-2.056, 3.562, 6.13], [-0.0, -0.0, 6.13], [-8.225, -2.374, 7.111], [-6.169, 1.187, 7.111], [-4.113, 4.749, 7.111], [-6.169, -5.936, 7.111], [-4.113, -2.374, 7.111], [-2.056, 1.187, 7.111], [-10.282, -5.936, 7.111], [-12.338, -2.374, 7.111], [-6.169, -1.187, 7.823], [-4.113, 2.374, 7.823], [-12.338, -4.749, 7.823], [-8.225, 2.374, 7.823], [-2.056, -1.187, 7.823], [-10.282, -8.311, 7.823], [-8.225, -4.749, 7.823], [-10.282, -1.187, 7.823], [-10.282, -3.562, 8.686], [-8.225, 0.0, 8.686], [-6.169, 3.562, 8.686], [-8.225, -7.123, 8.686], [-6.169, -3.562, 8.686], [-4.113, 0.0, 8.686], [-2.056, 3.562, 8.686], [0.0, 0.0, 8.686], [-8.229, -2.376, 9.494], [-6.17, 1.18, 9.5], [-4.113, 4.747, 9.503], [-6.172, -5.938, 9.499], [-4.111, -2.372, 9.497], [-2.06, 1.186, 9.491], [-10.282, -5.939, 9.512], [-12.335, -2.374, 9.499], [-6.163, -1.203, 10.342], [-4.116, 2.368, 10.337], [-12.314, -4.762, 10.347], [-8.222, 2.383, 10.32], [-2.062, -1.186, 10.329], [-10.282, -8.302, 10.348], [-8.253, -4.756, 10.345], [-10.28, -1.19, 10.34], [-10.278, -3.565, 11.321], [-8.241, -0.007, 11.266], [-6.145, 3.546, 11.267], [-8.216, -7.131, 11.271], [-6.159, -3.553, 11.249], [-4.123, -0.001, 11.296], [-12.353, -7.121, 11.257], [-10.286, -10.689, 11.248], [-8.221, -2.374, 11.992], [-6.188, 1.168, 11.983], [-4.111, 4.755, 11.982], [-6.175, -5.92, 11.973], [-4.095, -2.378, 12.008], [-2.068, 1.191, 11.985], [-10.284, -5.965, 12.084], [-12.335, -2.382, 11.992], [-6.11, -1.205, 12.783], [-4.157, 2.372, 12.791], [-12.339, -4.714, 12.765], [-8.228, 2.362, 12.716], [-2.057, -1.168, 12.743], [-10.297, -8.346, 12.768], [-8.221, -4.708, 12.751], [-10.279, -1.184, 12.792], [-2.051, 1.036, 14.727], [-4.951, 2.719, 15.567], [-4.604, -0.427, 15.667], [-7.475, 4.243, 14.702], [-7.191, 0.712, 14.742], [-7.978, -2.52, 14.743], [-8.951, -6.39, 14.85], [-6.051, -5.072, 14.753], [-10.485, -0.821, 15.617], [-10.547, -4.037, 15.899], [-11.912, -6.658, 14.825], [-8.85, -9.683, 14.805], [-4.294, 5.53, 14.82], [-6.076, 4.914, 18.281], [-4.42, -0.386, 18.59], [-4.991, -3.635, 17.276], [-6.788, 1.669, 18.228], [-7.326, -1.702, 17.601], [-7.882, -4.945, 18.348], [-8.688, -8.356, 18.082], [-9.614, 0.27, 18.345], [-10.261, -2.946, 18.591], [-10.989, -6.412, 18.255], [-11.672, -9.712, 17.648], [-13.386, -4.468, 18.155], [-3.677, 2.887, 18.354], [-4.913, 6.311, 21.064], [-3.173, 1.105, 21.064], [-3.806, -2.182, 21.064], [-5.546, 3.023, 21.064], [-6.179, -0.265, 21.064], [-6.811, -3.552, 21.064], [-7.444, -6.84, 21.064], [-8.551, 1.653, 21.064], [-9.184, -1.634, 21.064], [-9.817, -4.922, 21.064], [-10.45, -8.21, 21.064], [-12.19, -3.004, 21.064], [-12.822, -6.292, 21.064], [-2.711, -0.781, 23.764], [-5.084, 1.137, 23.764], [-5.716, -2.151, 23.764], [-7.456, 3.055, 23.764], [-8.089, -0.233, 23.764], [-8.722, -3.52, 23.764], [-9.355, -6.808, 23.764], [-6.349, -5.438, 23.764], [-11.095, -1.603, 23.764], [-11.727, -4.89, 23.764], [-12.36, -8.178, 23.764], [-9.987, -10.096, 23.764], [-4.451, 4.425, 23.764]]}, "structure_relaxed_by_DFT": {"cell_angstrom": [[-4.113, 7.123, 0.0], [-10.282, -10.685, 0.0], [0.0, 0.0, 29.264]], "elements": ["Ru", "Ru", "Ru", "Ru", "Ru", "Ru", "Ru", "Ru", "Si", "Si", "Si", "Si", "Si", "Si", "Si", "Si", "Ru", "Ru", "Ru", "Ru", "Ru", "Ru", "Ru", "Ru", "Si", "Si", "Si", "Si", "Si", "Si", "Si", "Si", "Ru", "Ru", "Ru", "Ru", "Ru", "Ru", "Ru", "Ru", "Si", "Si", "Si", "Si", "Si", "Si", "Si", "Si", "Ru", "Ru", "Ru", "Ru", "Ru", "Ru", "Ru", "Ru", "Si", "Si", "Si", "Si", "Si", "Si", "Si", "Si", "Ru", "Ru", "Ru", "Ru", "Ru", "Ru", "Ru", "Ru", "Si", "Si", "Si", "Si", "Si", "Si", "Si", "Si", "In", "In", "In", "In", "In", "In", "In", "In", "In", "In", "In", "In", "In", "In", "In", "In", "In", "In", "In", "In", "In", "In", "In", "In", "In", "In", "In", "In", "In", "In", "In", "In", "In", "In", "In", "In", "In", "In", "In", "In", "In", "In", "In", "In", "In", "In", "In", "In", "In", "In", "In", "In"], "positions_angstrom": [[-6.169, -1.187, 5.5], [-4.113, 2.374, 5.5], [-12.338, -4.749, 5.5], [-8.226, 2.374, 5.5], [-2.056, -1.187, 5.5], [-10.282, -8.311, 5.5], [-8.226, -4.749, 5.5], [-10.282, -1.187, 5.5], [-10.282, -3.562, 6.13], [-8.226, -0.0, 6.13], [-6.169, 3.562, 6.13], [-8.226, -7.124, 6.13], [-6.169, -3.562, 6.13], [-4.113, -0.0, 6.13], [-2.056, 3.562, 6.13], [-0.0, -0.0, 6.13], [-8.225, -2.374, 7.111], [-6.169, 1.187, 7.111], [-4.113, 4.749, 7.111], [-6.169, -5.936, 7.111], [-4.113, -2.374, 7.111], [-2.056, 1.187, 7.111], [-10.282, -5.936, 7.111], [-12.338, -2.374, 7.111], [-6.169, -1.187, 7.823], [-4.113, 2.374, 7.823], [-12.338, -4.749, 7.823], [-8.225, 2.374, 7.823], [-2.056, -1.187, 7.823], [-10.282, -8.311, 7.823], [-8.225, -4.749, 7.823], [-10.282, -1.187, 7.823], [-10.282, -3.562, 8.686], [-8.225, 0.0, 8.686], [-6.169, 3.562, 8.686], [-8.225, -7.123, 8.686], [-6.169, -3.562, 8.686], [-4.113, 0.0, 8.686], [-2.056, 3.562, 8.686], [0.0, 0.0, 8.686], [-8.228, -2.376, 9.481], [-6.164, 1.183, 9.485], [-4.107, 4.751, 9.488], [-6.171, -5.936, 9.482], [-4.107, -2.37, 9.489], [-2.058, 1.192, 9.477], [-10.279, -5.937, 9.501], [-12.33, -2.377, 9.486], [-6.155, -1.202, 10.344], [-4.113, 2.382, 10.34], [-12.316, -4.756, 10.342], [-8.217, 2.388, 10.336], [-2.062, -1.185, 10.337], [-10.274, -8.305, 10.35], [-8.24, -4.752, 10.343], [-10.282, -1.185, 10.337], [-10.272, -3.558, 11.257], [-8.234, 0.003, 11.227], [-6.144, 3.557, 11.212], [-8.215, -7.135, 11.209], [-6.159, -3.553, 11.204], [-4.112, 0.004, 11.227], [-12.339, -7.108, 11.23], [-10.275, -10.678, 11.211], [-8.213, -2.361, 11.952], [-6.171, 1.171, 11.944], [-4.1, 4.769, 11.95], [-6.175, -5.923, 11.935], [-4.08, -2.377, 11.984], [-2.066, 1.203, 11.948], [-10.268, -5.949, 11.998], [-12.323, -2.394, 11.962], [-6.076, -1.161, 12.812], [-4.125, 2.387, 12.793], [-12.314, -4.768, 12.814], [-8.239, 2.345, 12.757], [-2.05, -1.131, 12.77], [-10.297, -8.316, 12.798], [-8.232, -4.685, 12.772], [-10.267, -1.199, 12.796], [-1.898, 1.17, 14.751], [-4.777, 2.726, 15.477], [-4.508, -0.416, 15.506], [-7.442, 4.202, 14.718], [-7.152, 0.838, 14.824], [-7.744, -2.356, 14.762], [-9.085, -6.52, 14.792], [-6.171, -5.032, 14.748], [-10.279, -0.721, 15.53], [-10.198, -3.918, 15.705], [-12.088, -6.471, 15.314], [-8.689, -9.666, 14.801], [-4.396, 5.634, 14.877], [-6.217, 4.886, 18.22], [-4.508, -0.358, 18.458], [-4.999, -3.572, 17.191], [-6.88, 1.592, 18.04], [-7.39, -1.784, 17.87], [-7.986, -5.013, 18.213], [-8.769, -8.416, 17.786], [-9.705, 0.258, 18.329], [-10.448, -3.021, 18.49], [-11.042, -6.418, 18.283], [-11.818, -9.672, 17.782], [-13.509, -4.495, 17.937], [-3.826, 2.936, 18.356], [-4.988, 6.265, 20.942], [-3.248, 1.059, 20.942], [-3.88, -2.229, 20.942], [-5.62, 2.977, 20.942], [-6.253, -0.311, 20.942], [-6.886, -3.599, 20.942], [-7.518, -6.886, 20.942], [-8.626, 1.607, 20.942], [-9.258, -1.681, 20.942], [-9.891, -4.968, 20.942], [-10.524, -8.256, 20.942], [-12.264, -3.051, 20.942], [-12.897, -6.338, 20.942], [-2.785, -0.827, 23.641], [-5.158, 1.091, 23.641], [-5.791, -2.197, 23.641], [-7.531, 3.009, 23.641], [-8.164, -0.279, 23.641], [-8.796, -3.567, 23.641], [-9.429, -6.854, 23.641], [-6.424, -5.485, 23.641], [-11.169, -1.649, 23.641], [-11.802, -4.937, 23.641], [-12.434, -8.224, 23.641], [-10.062, -10.142, 23.641], [-4.525, 4.379, 23.641]]}, "work_of_adhesion_is_capped": "The calculated work to part is larger than the metal's own work of cohesion, so the work of adhesion is the latter. The work to part is the interface's, and a margin of under about 0.1 J/m² doesn't settle which would break first.", "notes_on_the_results": {"warnings": ["The first layer's atoms have moved sideways against one another by 0.7 Å in rms, so that layer has turned or rearranged under the rest of the film, and the results are for that structure. In PET-MAD this placing takes 1.17 J/m² to part, against a median of 1.23 for all 16."]}, "run_times": ["search of a film's placings with PET-MAD (132 atoms): 275 s on 16 vCPUs (AMD EPYC).", "r²SCAN+rVV10 relaxation of a slab, 5 runs (52 to 132 atoms): 34 to 1,162 s each on 16 vCPUs (AMD EPYC, Intel Xeon)."]}